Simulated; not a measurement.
{"formula": "Ag2PO3F", "space_group": "C2/c", "property": "point defect", "of": {"defect": "F vacancy"}, "method": {"name": "r²SCAN supercell at one k-point, searched from several starting structures in PBEsol, corrected for its size, and set against HSE06's band edges", "program": "VASP 6.6.1, with our DFT code for the band edges and the permittivity, and pydefect 0.10.1 for the correction", "known_error": "Seven anion vacancies' levels were 0.6 eV from measured ones on average; formation energies were 0.5 eV off for Schottky and Frenkel pairs, nearly all in halides, and a like calculation of neutral oxygen vacancies was 0.8 eV off."}, "notes": ["Charges from +1 to −1 were calculated, in a supercell of 112 atoms whose images lie 10.8 Å apart. There, at one mean-value k-point, away from Γ, VASP relaxed six defect structures with PBEsol, and then, with r²SCAN, the best at each charge that the defect held. A relaxation stops, often at its first step in the second functional, once it is predicted to gain under 4 meV more in the first or 8 meV in the second, and that gain is counted. One that runs out of steps may have up to 50 meV left. The size correction (after Kumagai and Oba) uses a static permittivity of 7.5 to 9.1 by axis.", "F₂ and O₂ are taken as no richer than at 1000 K and 1 bar, and all else is at 0 K.", "The remaining notes are on the crystal's structure and ground state.", "r²SCAN puts Cu's and Ag's filled d levels too high, so such a compound's gap is typically 0.8 to 1.5 eV too narrow, and can close."], "caution": "Some of these results are doubtful; see the notes after them.", "structure": {"cell": {"a": 9.35, "b": 5.446, "c": 14.825, "beta": 84.83}, "sites": [["Ag", "4a", 0, 0, 0], ["Ag", "4e", 0, 0.0336, 0.25], ["Ag", "8f", 0.1255, 0.4466, 0.6768], ["P", "8f", 0.1947, 0.4506, 0.883], ["O", "8f", 0.0802, 0.2547, 0.8751], ["O", "8f", 0.1539, 0.1491, 0.1146], ["O", "8f", 0.1839, 0.3364, 0.3176], ["F", "8f", 0.1571, 0.4339, 0.4805]], "relaxed_in": "r²SCAN", "starting_structure": "a measured one from the Crystallography Open Database"}, "values": {"host_band_gap_eV": 2.67, "stable_charges": [1, 0, -1], "transition_levels": [{"charges": "+1/0", "above_valence_band_eV": 1.55, "below_conduction_band_eV": 1.13}, {"charges": "0/-1", "above_valence_band_eV": 1.71, "below_conduction_band_eV": 0.96}], "formation_energy_with_fermi_level_at_valence_band_top_eV": {"+1": 0.63, "0": 2.17, "-1": 3.88}, "formation_energy_with_fermi_level_in_mid_gap_eV": 1.96, "growth_for_these_energies": {"favours_the_defect": "most", "chemical_potentials_from_elements_at_0_K_eV": {"F": -2.59}, "in_equilibrium_with": ["elemental Ag", "solid Ag₃PO₄ (structure by analogy)", "solid AgPO₂F₂ from the Materials Project", "solid AgPO₃ from the Materials Project"]}, "opposite_growth": {"chemical_potentials_from_elements_at_0_K_eV": {"F": -2.42}, "in_equilibrium_with": ["O₂ gas at 1000 K and 1 bar", "solid Ag₃PO₄ (structure by analogy)", "solid AgPO₂F₂ from the Materials Project", "solid Ag₂F from the Materials Project"], "adds_to_formation_energy_eV": 0.17}, "unpaired_electrons": {"+1": 0, "0": 1, "-1": 0}, "capture_of_a_carrier": {"charge_before": 0, "captures": "hole", "zero_phonon_line_eV": 1.55, "relaxation_energy_eV": 0.68, "mean_phonon_energy_meV": 35, "huang_rhys_factor": null, "classical_barrier_to_nonradiative_capture_eV": 0.28, "emission_peak_if_radiative_eV": 0.87, "emission_width_at_300_K_eV": 0.47}}, "ground_state": {"method": "r²SCAN", "program": "our DFT code", "energy_above_hull_meV_per_atom": 4, "magnetic_order": "none"}, "notes_on_the_results": {"notes": ["Aligned by the mean electrostatic potential, HSE06's valence-band top lies 0.93 eV below r²SCAN's, and its conduction-band bottom 0.41 eV above r²SCAN's, whose gap is 1.33 eV with the supercell's settings. Unless it is said below, a deep level stays put while those edges move, so its depth changes by that edge's shift.", "At a charge of +1, its nearest P (at first 1.59 Å away) moves about 0.25 Å outwards. At a charge of 0, with one unpaired electron and 56% of the atoms' spin on one Ag, two O and one P, one O atom nearby moves 1.0 Å towards the site, and then has 1 P at 1.52 Å. At a charge of −1, one Ag atom nearby moves 1.4 Å towards the site, and then has 1 P at 2.33 Å, 2 O at 2.42 to 2.70 Å and 1 Ag at 2.96 Å.", "These energies put the crystal 4 meV per atom above its competing phases of other formulas, which is within the functional's error, so it is taken as level with them, which narrows the chemical potentials' range or fixes them.", "At a charge of 0 the defect can capture a hole from the valence-band top, which frees 1.55 eV. The atoms then move, by 7.3 amu^½ Å in mass-weighted distance, and give 0.68 eV to phonons, so the emission peaks at 0.87 eV. Of that relaxation, 0.22 eV is the correction for the cell's size, mostly for the ions' polarisation beyond it. The motion and its forces are only those within the cell. By the forces that set off that motion, the phonons' mean energy is 35 meV, and so the Huang–Rhys factor is 19. That makes the band 0.36 eV wide at half its height in the cold, and 0.47 eV at 300 K. The two states' parabolas cross 0.28 eV up, which is the classical barrier to capture without light. Any error in HSE06's gap passes into these energies. Stiff modes rule the phonons' mean energy, and far softer ones the atoms' motion, so that Huang–Rhys factor can't be trusted. The hole is taken from its band's edge, though by this method it first traps itself in this crystal, by 0.93 eV, which would lower the zero-phonon line by as much. In our tests in GaN, this method's emission peaks were 0.15 to 0.9 eV too low.", "The charge 0 is stable by only 0.08 eV, which is within this method's error, so it may not be stable at all. Only the nearest neighbours are listed, so longer bonds may be left out. HSE06 often makes so wide a gap too narrow, by a few tenths of an eV or, in the widest, by over 2 eV, so levels may lie further from one edge or both than is given, and one just inside the true gap may be missed. The edges' error also passes into the formation energies of charged states, and of those with a shallow or localised carrier."]}, "run_times": {"this_property": ["Our DFT code, r²SCAN single point (28 atoms, 24 k-points): 15 s on 4 vCPUs (AMD EPYC).", "Our DFT code, HSE06 single point with band energies (28 atoms, 42 k-points, bands at 2 k-points): 7.6 min on 16 vCPUs (AMD EPYC).", "Our DFT code, r²SCAN single point with band energies (28 atoms, 54 k-points, bands at 4 k-points): 11 s on 16 vCPUs (AMD EPYC).", "Our DFT code, r²SCAN DFPT Γ-point phonons, permittivity and Born charges with their ground state (28 atoms, 72 k-points, further k-points of its own for the field's response): 6.0 min on 16 vCPUs (AMD EPYC).", "pydefect, finite-size charge corrections, 7 runs: 2 to 3 s each on 4 vCPUs (AMD EPYC), summing to 16 s.", "Its runs, timed or not, include those on the perfect crystal, and any on an element, but not those behind its hull of competing phases."]}}